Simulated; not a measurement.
{"material": "I4₁md TaAs(101) on P6₃/mmc Nb₂GaC(10-10)", "family": "joints between two conductors", "design": {"substrate": "Nb2GaC", "film": "TaAs", "fit": 1}, "method": "One abrupt interface between two stoichiometric slabs in vacuum, at 0 K, with the film strained to the substrate. Indices are on the axes of each space group's standard setting. Each crystal was relaxed beforehand in r²SCAN+rVV10 in VASP. The learned potential PET-MAD ranked its faces and endings, and with D3 chose the arrangement, and but for magnetic metals and some other magnets set the film's thinning and inner displacements and each slab's far face, which DFT holds as they are. r²SCAN+rVV10 in our DFT code (PAW, 480 eV, dipole correction) relaxed up to 6 Å on each side of the interface, and the same atoms of each slab alone, for up to three pairs of endings. The values are those of the pair with the highest work of separation less the cost of its two cuts, which is the potential's less what the bare slabs gain in DFT.", "check_against_measurements": {"summary": "The works were compared with published values for 30 pairs. The 6 pairs of solid elements, whose values rest on estimated surface energies, were 0.27 J/m² off (root mean square), but the 24 of a metal on a carbide, nitride or boride, mostly measured as liquid drops and then raised by 28% (the median by which the solid metals' calculated surface energies exceed their liquids' measured surface tensions), were 1.3 J/m² too high on average, and their differences hardly beat predicting none (1.15 against 1.26 J/m²). The work functions of 41 faces, nearly all of elements, were 0.31 eV off, and 0.11 eV too low on average. Works between other compounds, and the distance, are unchecked. About a fifth of the library was added after this comparison: most of its magnets, ordered alloys and semimetals, every crystal of over 24 atoms, and those with Pr, Nd or a noble gas.", "properties": {"work of separation": {"bar": "missed, with an error in a change of 1.18 J/m², against a bar of 0.45 and 1.44 for predicting no change", "least_change_taken_as_resolved": "1.45 J/m²"}, "contact potential": {"bar": "missed, with an error in a change of 0.41 eV, against a bar of 0.30 and 0.82 for predicting no change", "least_change_taken_as_resolved": "0.45 eV"}}}, "warnings": ["Nothing tests how far the two crystals would react in time, or whether this interface could be grown. Other faces, endings or oxygen contents can give very different values."], "caution": "Some of these results are doubtful; see the notes after them.", "substrate": {"formula": "Nb2GaC", "space_group": "P6_3/mmc", "lattice_lengths_A": [3.126, 3.126, 13.54], "face": "(10-10)", "cells_in_the_ending": 1, "outer_planes_before_relaxing": "Ga, Nb₂ at 0.9 Å, C₂ at 1.8 Å, Nb₂Ga at 2.7 Å", "on_the_relaxed_bare_face": "each element's outermost atom lies at a depth of 0.0 Å for Ga, 1.0 Å for Nb and 1.5 Å for C", "bare_work_function_eV": 4.14}, "film": {"formula": "TaAs", "space_group": "I4_1md", "lattice_lengths_A": [3.437, 3.437, 11.67], "face": "(101)", "cells_in_the_ending": 1, "outer_planes_before_relaxing": "As, Ta at 0.6 Å, Ta at 1.4 Å, As at 2.5 Å", "on_the_relaxed_bare_face": "each element's outermost atom lies at a depth of 0.0 Å for As and 0.8 Å for Ta", "note": "The lattice lengths are the unstrained crystal's, and the bare levels the strained film's.", "bare_work_function_eV": 4.69}, "fit": "4 cells of TaAs(101) on 2 of Nb₂GaC(10-10), with [11-1] along [1-210], in 84.7 Å² and 144 atoms; the film is strained by +3.4% and −2.1% in the plane and −0.2% along its normal", "values": {"work_of_separation_J_per_m2": 2.13, "shortest_distance_across_A": 2.36, "contact_potential_eV": 0.55}, "standard_errors": {}, "definitions": {"work_of_separation_J_per_m2": "The energy to part the interface into two relaxed slabs, with the film still strained.", "shortest_distance_across_A": "The shortest distance between an atom of the substrate and one of the film.", "contact_potential_eV": "The film's work function less the substrate's, on the bare faces that join."}, "search": ["the learned potential PET-MAD, with D3's dispersion, relaxed 32 placings of 2 pairs of endings, and has a work of separation of 2.33 J/m² for this one", "Nb₂GaC ends, before relaxing and in one cell of its face, in Ga, Nb₂ at 0.9 Å, C₂ at 1.8 Å, Nb₂Ga at 2.7 Å", "TaAs ends, before relaxing and in one cell of its face, in As, Ta at 0.6 Å, Ta at 1.4 Å, As at 2.5 Å"], "other_endings": ["in the same DFT with TaAs ending in As, As at 0.8 Å, Ta at 1.4 Å, Ta at 2.2 Å, which ranks 0.35 J/m² behind: contact potential +1.31 eV and work of separation 1.95 J/m², with a bare work function of 5.46 eV for TaAs and As–Nb nearest across (its joined cell's furthest atom, of Ga, moved 1.24 Å; less sure, for a rearranged joined cell)"], "bonding": "shortest distance across 2.36 Å (Ta–C, the film's atom first); contacts within 1.17 times their covalent radii and 0.7 Å of both atoms' shortest: Ta–C 1.2 per nm² at 2.36 Å, As–Nb 8.3 per nm² at 2.52–3.23 Å, Ta–Ga 4.7 per nm² at 2.55–3.08 Å, As–Ga 2.4 per nm² at 2.59–2.72 Å, Ta–Nb 7.1 per nm² at 2.74–3.31 Å", "structure": {"cell_A": [[-6.252, 0.0, 0.0], [-3.126, -13.54, 0.0], [0.0, 0.0, 40.32]], "symbols": "Ga Nb Nb C C Nb Nb Ga Nb Nb Ga C C Nb Nb Ga Nb Nb Ga C C Nb Nb Ga Nb Nb Ga C C Nb Nb Ga Nb Nb Ga C C Nb Nb Ga Ga Nb Nb C C Nb Nb Ga Nb Nb Ga C C Nb Nb Ga Nb Nb Ga C C Nb Nb Ga Nb Nb Ga C C Nb Nb Ga Nb Nb Ga C C Nb Nb Ga As Ta Ta As As Ta Ta As As Ta Ta As As Ta Ta As As Ta Ta As As Ta Ta As As Ta Ta As As Ta Ta As As Ta Ta As As Ta Ta As As Ta Ta As As Ta Ta As As Ta Ta As As Ta Ta As As Ta Ta As As Ta Ta As", "substrate_atoms": 80, "positions_from_the_learned_potential_A": [[-3.12, -3.39, 6.65], [-4.69, -5.52, 7.55], [-4.69, -1.26, 7.55], [-3.13, -13.45, 8.1], [-3.13, -6.88, 8.1], [-4.69, -7.95, 9.12], [-4.69, -12.37, 9.11], [-4.69, -3.39, 9.25], [-6.25, -5.57, 10.04], [-6.25, -1.2, 10.05], [-6.25, -10.15, 9.98], [-4.69, -13.49, 10.95], [-4.69, -6.82, 10.95], [-3.13, -8.01, 11.84], [-3.13, -12.3, 11.84], [-3.13, -3.39, 11.81], [-4.69, -5.54, 12.72], [-4.69, -1.23, 12.72], [-4.69, -10.16, 12.72], [-0.0, 0.0, 13.62], [-3.13, -6.77, 13.62], [-4.69, -8.0, 14.52], [-4.69, -12.31, 14.52], [-4.69, -3.38, 14.52], [-6.24, -5.51, 15.41], [-6.28, -1.25, 15.42], [-6.27, -10.14, 15.36], [-1.6, -0.1, 16.37], [-4.71, -6.68, 16.33], [-3.1, -7.88, 17.07], [-3.15, -12.47, 17.22], [-3.13, -3.37, 17.26], [-4.66, -5.5, 18.17], [-4.71, -1.24, 18.21], [-4.53, -10.13, 17.61], [-3.16, -0.0, 18.97], [-6.06, -6.64, 19.18], [-4.49, -8.06, 19.74], [-4.74, -12.12, 19.57], [-6.34, -10.09, 19.44], [-6.25, -3.39, 6.65], [-1.56, -5.52, 7.55], [-1.56, -1.26, 7.55], [-6.25, -13.45, 8.1], [-6.25, -6.88, 8.1], [-7.81, -7.95, 9.12], [-7.82, -12.37, 9.11], [-1.56, -3.39, 9.25], [-3.13, -5.57, 10.04], [-3.12, -1.2, 10.05], [-3.13, -10.15, 9.98], [-7.81, -13.49, 10.95], [-7.82, -6.82, 10.95], [-6.25, -8.01, 11.84], [-6.25, -12.3, 11.84], [-6.26, -3.39, 11.81], [-1.56, -5.54, 12.72], [-1.56, -1.23, 12.72], [-7.82, -10.16, 12.72], [-3.13, 0.0, 13.62], [-6.25, -6.77, 13.62], [-7.82, -8.0, 14.52], [-7.82, -12.31, 14.52], [-1.56, -3.38, 14.52], [-3.11, -5.51, 15.39], [-3.12, -1.24, 15.42], [-3.11, -10.18, 15.29], [-4.7, -0.11, 16.35], [-7.77, -6.67, 16.32], [-6.24, -7.97, 17.24], [-6.3, -12.31, 17.14], [-6.25, -3.35, 17.29], [-1.5, -5.48, 18.17], [-1.63, -1.28, 18.35], [-8.11, -10.15, 17.75], [-0.08, -0.12, 19.25], [-3.14, -6.7, 18.9], [-7.77, -7.77, 19.67], [-7.84, -12.45, 19.87], [-2.75, -10.1, 20.42], [-6.76, -12.69, 33.67], [-4.81, -11.91, 32.36], [-7.61, -11.06, 31.71], [-9.11, -13.22, 31.2], [-5.95, -12.41, 30.22], [-3.67, -11.64, 29.21], [-6.75, -10.81, 28.35], [-8.18, -12.98, 27.83], [-5.0, -12.14, 27.0], [-2.72, -11.39, 25.94], [-5.79, -10.56, 25.08], [-7.22, -12.78, 24.6], [-3.97, -11.99, 23.74], [-7.98, -11.18, 22.75], [-0.52, -0.38, 21.52], [-6.02, -12.57, 21.7], [-2.85, -2.54, 33.67], [-0.91, -1.75, 32.36], [-3.7, -0.9, 31.71], [-5.21, -3.06, 31.2], [-2.04, -2.25, 30.22], [-6.02, -1.48, 29.21], [-2.84, -0.66, 28.35], [-4.27, -2.82, 27.83], [-1.09, -1.99, 27.0], [-5.08, -1.26, 25.91], [-1.89, -0.43, 25.12], [-3.33, -2.58, 24.52], [-6.42, -1.77, 23.71], [-4.16, -1.04, 22.58], [-6.35, -3.53, 21.81], [-2.35, -2.27, 21.0], [-2.07, -5.92, 33.67], [-6.38, -5.14, 32.36], [-2.92, -4.29, 31.71], [-4.43, -6.45, 31.2], [-7.51, -5.64, 30.22], [-5.24, -4.87, 29.21], [-2.06, -4.04, 28.35], [-3.49, -6.21, 27.83], [-6.56, -5.37, 27.0], [-4.29, -4.61, 25.91], [-1.14, -3.78, 25.09], [-2.59, -5.92, 24.45], [-5.64, -5.07, 23.75], [-3.49, -4.25, 22.51], [-5.67, -6.72, 21.78], [-1.72, -5.52, 21.14], [-7.54, -9.31, 33.67], [-5.59, -8.52, 32.36], [-2.14, -7.67, 31.71], [-3.64, -9.83, 31.2], [-6.73, -9.02, 30.22], [-4.45, -8.25, 29.21], [-7.53, -7.43, 28.35], [-2.71, -9.59, 27.83], [-5.78, -8.76, 27.0], [-3.51, -7.97, 25.93], [-6.63, -7.14, 25.1], [-8.05, -9.32, 24.58], [-4.84, -8.4, 23.77], [-2.71, -7.73, 22.51], [-4.79, -10.3, 21.99], [-6.91, -9.0, 21.74]], "relaxed_positions_A": [[-3.12, -3.39, 6.65], [-4.69, -5.52, 7.55], [-4.69, -1.26, 7.55], [-3.13, -13.45, 8.1], [-3.13, -6.88, 8.1], [-4.69, -7.95, 9.12], [-4.69, -12.37, 9.11], [-4.69, -3.39, 9.25], [-6.25, -5.57, 10.04], [-6.25, -1.2, 10.05], [-6.25, -10.15, 9.98], [-4.69, -13.49, 10.95], [-4.69, -6.82, 10.95], [-3.13, -8.01, 11.84], [-3.13, -12.3, 11.84], [-3.13, -3.39, 11.81], [-4.69, -5.54, 12.72], [-4.69, -1.23, 12.72], [-4.69, -10.16, 12.72], [0.0, 0.0, 13.62], [-3.13, -6.77, 13.62], [-4.69, -8.0, 14.52], [-4.69, -12.31, 14.52], [-4.69, -3.38, 14.52], [-6.25, -5.51, 15.4], [-6.27, -1.25, 15.43], [-6.3, -10.15, 15.37], [-1.6, -0.08, 16.37], [-4.7, -6.68, 16.31], [-3.11, -7.89, 17.11], [-3.15, -12.45, 17.22], [-3.1, -3.35, 17.32], [-4.66, -5.49, 18.14], [-4.69, -1.22, 18.25], [-4.59, -10.13, 17.57], [-3.14, 0.05, 18.98], [-6.09, -6.62, 19.08], [-4.5, -7.98, 19.81], [-4.66, -12.07, 19.65], [-6.28, -10.05, 19.53], [-6.25, -3.39, 6.65], [-1.56, -5.52, 7.55], [-1.56, -1.26, 7.55], [-6.25, -13.45, 8.1], [-6.25, -6.88, 8.1], [-7.81, -7.95, 9.12], [-7.82, -12.37, 9.11], [-1.56, -3.39, 9.25], [-3.13, -5.57, 10.04], [-3.12, -1.2, 10.05], [-3.13, -10.15, 9.98], [-7.81, -13.49, 10.95], [-7.82, -6.82, 10.95], [-6.25, -8.01, 11.84], [-6.25, -12.3, 11.84], [-6.26, -3.39, 11.81], [-1.56, -5.54, 12.72], [-1.56, -1.23, 12.72], [-7.82, -10.16, 12.72], [-3.13, 0.0, 13.62], [-6.25, -6.77, 13.62], [-7.82, -8.0, 14.52], [-7.82, -12.31, 14.52], [-1.56, -3.38, 14.52], [-3.11, -5.5, 15.39], [-3.13, -1.24, 15.42], [-3.09, -10.17, 15.29], [-4.69, -0.1, 16.36], [-7.78, -6.67, 16.31], [-6.26, -7.98, 17.22], [-6.31, -12.31, 17.17], [-6.24, -3.34, 17.31], [-1.5, -5.46, 18.19], [-1.6, -1.24, 18.37], [-8.17, -10.15, 17.96], [-0.02, -0.09, 19.26], [-3.13, -6.65, 18.91], [-7.76, -7.76, 19.7], [-7.81, -12.37, 19.91], [-2.78, -10.02, 20.58], [-6.66, -12.64, 33.79], [-4.71, -11.85, 32.47], [-7.51, -11.0, 31.82], [-9.01, -13.16, 31.31], [-5.85, -12.35, 30.34], [-3.57, -11.58, 29.33], [-6.65, -10.76, 28.47], [-8.07, -12.92, 27.95], [-4.89, -12.09, 27.12], [-2.63, -11.34, 26.04], [-5.71, -10.52, 25.2], [-7.13, -12.74, 24.68], [-3.9, -11.95, 23.85], [-7.92, -11.11, 22.86], [-0.52, -0.46, 21.53], [-5.98, -12.54, 21.75], [-2.75, -2.48, 33.79], [-0.8, -1.7, 32.47], [-3.6, -0.84, 31.82], [-5.1, -3.01, 31.31], [-1.94, -2.2, 30.34], [-5.92, -1.42, 29.33], [-2.74, -0.6, 28.47], [-4.17, -2.77, 27.95], [-0.98, -1.93, 27.12], [-5.0, -1.2, 26.02], [-1.81, -0.39, 25.24], [-3.25, -2.53, 24.6], [-6.35, -1.68, 23.81], [-4.11, -1.02, 22.63], [-6.37, -3.5, 21.98], [-2.38, -2.28, 21.04], [-1.97, -5.87, 33.79], [-6.27, -5.08, 32.47], [-2.82, -4.23, 31.82], [-4.32, -6.39, 31.31], [-7.41, -5.58, 30.34], [-5.13, -4.81, 29.33], [-1.96, -3.99, 28.47], [-3.39, -6.15, 27.95], [-6.46, -5.32, 27.12], [-4.19, -4.56, 26.03], [-1.05, -3.73, 25.19], [-2.48, -5.89, 24.56], [-5.53, -5.0, 23.86], [-3.35, -4.26, 22.64], [-5.59, -6.72, 21.99], [-1.59, -5.53, 21.2], [-7.44, -9.25, 33.79], [-5.49, -8.47, 32.47], [-2.04, -7.62, 31.82], [-3.54, -9.78, 31.31], [-6.63, -8.97, 30.34], [-4.35, -8.19, 29.33], [-7.43, -7.37, 28.47], [-2.6, -9.54, 27.95], [-5.67, -8.7, 27.12], [-3.42, -7.91, 26.05], [-6.52, -7.08, 25.22], [-7.95, -9.27, 24.68], [-4.74, -8.38, 23.9], [-2.66, -7.65, 22.55], [-4.77, -10.28, 22.15], [-6.86, -8.95, 21.8]], "largest_force_eV_per_A": 0.056}, "notes_on_the_results": {"warnings": ["TaAs has few states at its Fermi level, which its faces, strain or doping can therefore move, and it's calculated without spin–orbit coupling.", "The joined cell has rearranged, moving an atom of Ga in Nb₂GaC by 1.3 Å, and another search could end elsewhere."]}, "run_times": ["structure search with the learned potential PET-MAD and D3 (144 atoms): 238 s on 16 vCPUs (AMD EPYC).", "r²SCAN+rVV10 relaxation of a slab in our DFT code, 5 runs (64 to 144 atoms): 164 to 1,555 s each on 16 vCPUs (Intel Xeon).", "r²SCAN+rVV10 single point of a slab in our DFT code, 2 runs (144 atoms): 376 to 639 s each on 60 vCPUs (AMD EPYC, Intel Xeon).", "r²SCAN+rVV10 single point of a slab in our DFT code, 3 runs (64 to 80 atoms): 224 to 413 s each on 16 vCPUs (Intel Xeon)."]}